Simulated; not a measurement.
{"formula": "K2PbGeCl6", "space_group": "R3", "property": "effective masses", "method": {"name": "r²SCAN+rVV10 without spin–orbit coupling or phonons, as the bare bands' conductivity masses, averaged over each edge's carriers at 300 K", "program": "The DFT code and BoltzTraP2 26.3.1", "known_error": "Without spin–orbit coupling, masses in compounds of Tl, Pb, Bi, Po or At can be far off, and in our tests on two lead chalcogenides were about four times the measured ones or more."}, "notes": ["A carrier's mass is the harmonic mean over directions.", "The distance to the next band is the least at one k-point, among the states within 0.1 eV of the edge.", "Spin–orbit coupling on its heavy atoms can change the masses markedly.", "The remaining notes are on the crystal's structure and ground state.", "Without spin–orbit coupling, the gap in r²SCAN+rVV10 of a halide of Tl or Pb is typically about 10% too narrow.", "With spin–orbit coupling a gap in r²SCAN+rVV10 is usually too narrow, so it needn't be nearer the real one than the gap without."], "structure": {"cell": {"a": 7.708, "c": 17.615}, "sites": [["K", "3a", 0, 0, 0], ["K", "3a", 0, 0, 0.4968], ["Pb", "3a", 0, 0, 0.2294], ["Ge", "3a", 0, 0, 0.7217], ["Cl", "9b", 0.0752, 0.3627, 0.8034], ["Cl", "9b", 0.0924, 0.7049, 0.3079]], "relaxed_in": "r²SCAN+rVV10", "starting_structure": "a calculated one from the Alexandria database"}, "values": {"electron_mass_mₑ": 1.1, "electron_masses_by_direction_mₑ": {"in the ab plane": 1.2, "along c": 0.95}, "electron_density_of_states_mass_mₑ": 2.7, "effective_density_of_conduction_states_at_300_K_per_cm3": 1.1e+20, "conduction_bottom_at": "Γ", "distance_to_the_next_conduction_band_eV": 0.0, "hole_mass_mₑ": 0.66, "hole_masses_by_direction_mₑ": {"in the ab plane": 0.6, "along c": 0.82}, "hole_density_of_states_mass_mₑ": 0.63, "effective_density_of_valence_states_at_300_K_per_cm3": 1.2e+19, "valence_top_at": "Γ", "distance_to_the_next_valence_band_eV": 1.25}, "ground_state": {"method": "r²SCAN+rVV10", "program": "dft", "energy_above_hull_meV_per_atom": 61, "magnetic_order": "none"}, "notes_on_the_results": {"notes": ["Two bands meet at the conduction bottom, to within 5 meV."]}, "run_times": {"this_property": ["r²SCAN+rVV10 single point with band energies, 2 runs (10 atoms, 3×3×3 k-mesh): 11 s (bands at 1 k-point) and 16 s (bands at 30 k-points) on 4 vCPUs (Intel Xeon).", "r²SCAN+rVV10 single point with band energies, 5 runs (10 atoms, 3×3×3 k-mesh): from 7 s (bands at 224 k-points) to 37 s (bands at 320 k-points) on 16 vCPUs, summing to 96 s.", "BoltzTraP2, band interpolation and Boltzmann transport (10 atoms, 4 bands, 710 irreducible k-points): 17 s on 4 vCPUs (AMD EPYC).", "Together these used 29 vCPU-minutes."]}}